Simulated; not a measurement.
{"step": "AlH2I* → AlHI* + H*", "face": "CoAl(110)", "about": "Part of a network of reactions for the thermal atomic layer deposition of CoAl on itself. The slab was cut from the crystal at rev-vdW-DF2's lattice (a = 2.839 Å), and is 6.2 Å thick, with its lowest 50% of atoms held and Al and Co outermost. It's the face that NiAl and RhAl have lowest in rev-vdW-DF2, and its surface energy is 5% above that of CoAl's own lowest, (210), at the middle of the film's range of chemical potentials. In rev-vdW-DF2's tests of this slab with Cl, CO and an adatom, a finer k-mesh than the energies' moved an energy of adsorption by up to 0.02 eV (0.8%), a wider cell (where the site was the same) by 0.006 eV (0.3%), and more held layers by 0.04 eV (1.9%), where the percentages are of those energies' mean size. The clean slab has no moment in rev-vdW-DF2, but r²SCAN+rVV10 has a magnetic state that is 41 meV an atom lower, which isn't used.", "method": "Plane-wave PAW DFT in our DFT code. rev-vdW-DF2 made the structures and vibrations, from starts that learned potentials proposed, and r²SCAN+rVV10, optB88-vdW and RPBE are single points on those structures. optB88-vdW is close kin to rev-vdW-DF2, so their agreement shows little, and RPBE has no dispersion, so it binds large fragments too weakly. A star marks what is adsorbed. Each fragment is alone in its cell on a clean face, where a film that grows is crowded and rough. Energies are electronic, with no zero-point energy unless they say so. The slab is Al32Co32, with its lowest 32 atoms held, in a cell of 0.91 nm² by 22.5 Å, with a dipole correction. Its k-mesh is 2×2 shifted for structures and 3×3 shifted for energies, which are extrapolated from a Gaussian smearing of 0.2 eV. Each energy had a search for lower electronic states. rev-vdW-DF2's also tested for a magnet, and the other methods have spin only where it found one. Wavenumbers are with the slab held still, so by the reduced mass the stretch of a bond to one of its atoms is too low, by up to about half where that atom is much the lighter. Reactants and products are each at their lowest found, and apart, from runs that aren't among those timed here. Free molecules and solids were relaxed in rev-vdW-DF2 too, in cells and meshes of their own, and each method has one cutoff for them and the slab. Atoms count as bonded within 1.22 times the sum of their covalent radii plus 0.1 Å, and hollows of different stacking aren't told apart.", "search": "The learned potential PET-MAD began 18 scans and 40 guesses with the bonds half made, and refined the lowest, which it also tried at 24 other places. Another learned potential climbed from 32 copies of the lowest tops. DFT tried 1 of the lowest paths, and a lower one may exist. Moves between sites and conformers are taken to be faster than the step. One calculator jumped between all these structures, which is the likely cause of any warning on its trajectory's energy.", "known_errors": ["Against 15 barriers of small molecules on Ru, Rh, Ir and NiAl, derived from measurements (three are those of functionals that match molecular beams, one of them RPBE), the mean absolute error was 0.41 eV (46% of the mean size) in rev-vdW-DF2, 0.50 (55%) in r²SCAN+rVV10, 0.35 (39%) in optB88-vdW and 0.16 (18%) in RPBE. On average rev-vdW-DF2 put the 7 from the gas 0.56 eV (77%) too low, the 5 splittings on the surface 0.29 eV (31%) too low and the 3 recombinations 0.28 eV (22%) too high. In rev-vdW-DF2, 29 differences between them of over 0.2 eV (0.87 on average) were 58% off, and 86% had the right sign. So rev-vdW-DF2 missed our pass mark (0.2 eV and 25%, with differences under 50% off and 85% right in sign). RPBE met it. Trends between faces are barely tested. No measured case had a halogen, a precursor or a large ligand, or was on Mo or a silicide.", "In all 26 whole reactions that were checked against tabulated enthalpies (of metal halides, carbonyls and RuO₄), all four methods put the way from the gaseous precursor to the film too far uphill, by a mean 1.6 to 1.9 eV a molecule (47% to 57% of the mean size). Their spread doesn't show this error, and how it's shared among the steps is unknown.", "A random 162 steps were searched again on PET-MAD alone, about three times as hard and from another seed. In rev-vdW-DF2 its top was over 0.1 eV lower (about 14% of a typical barrier) in 24, and that much higher in 11. Only 10 of the lower ones were converged saddles that lead to the products, and those were at most 0.5 eV lower.", "As a test of the program alone, VASP made r²SCAN+rVV10 single points on the same structures for 1099 steps of smaller fragments without spin. Its barriers differed from our DFT code's by a mean 0.004 eV (0.6% of their mean size), and by at most 0.03."], "outcome": "The top is a saddle that was converged on DFT's forces, with a negative curvature along its mode. DFT relaxations from its two sides gave the structures before and after it. Those could stop at 0.05 eV/Å, so either may be a shelf and no true minimum.", "top_above_the_reactants_eV": {"rev-vdW-DF2": 0.0, "r²SCAN+rVV10": 0.01, "optB88-vdW": 0.01, "RPBE": 0.0, "range": "0.01 eV, of values near zero (0.01 eV without RPBE)"}, "top_above_the_free_molecule_eV": {"rev-vdW-DF2": -3.62, "r²SCAN+rVV10": -4.13, "optB88-vdW": -3.43, "RPBE": -2.98, "range": "1.15 eV, 32% of their mean size (0.70 eV without RPBE)", "signs": "agree"}, "reaction_energy_eV": {"rev-vdW-DF2": -0.21, "r²SCAN+rVV10": -0.19, "optB88-vdW": -0.21, "RPBE": -0.21, "range": "0.02 eV, 10% of their mean size (0.02 eV without RPBE)", "signs": "agree"}, "rates": {"about": "By transition-state theory, at kT/h over the highest in free energy of the top and the two sides, with no tunnelling, diffusion or count of equivalent paths. Where two fragments meet, a constant is per site, and is to be multiplied by both coverages. The adsorbate's atoms vibrate harmonically on a rigid slab, with imaginary modes and those under 50 cm⁻¹ raised to that, which understates the entropy of what is loosely bound.", "°C": [200, 300, 400], "forward": {"rev-vdW-DF2_zero_point_change_to_the_top_eV": -0.02, "rev-vdW-DF2_prefactor_over_the_top_at_300_°C_per_s": "7.0e+12", "log10_rate_constant_per_s": {"rev-vdW-DF2": [13.0, 13.0, 13.0], "r²SCAN+rVV10": [13.0, 13.0, 13.0], "optB88-vdW": [13.0, 13.0, 13.0], "RPBE": [13.0, 13.0, 13.0], "range": [0.0, 0.0, 0.0], "range_without_RPBE": [0.0, 0.0, 0.0]}}, "backward": {"rev-vdW-DF2_zero_point_change_to_the_top_eV": -0.03, "rev-vdW-DF2_prefactor_over_the_top_at_300_°C_per_s": "1.4e+13", "log10_rate_constant_per_s": {"rev-vdW-DF2": [11.1, 11.6, 11.8], "r²SCAN+rVV10": [11.3, 11.6, 11.9], "optB88-vdW": [11.2, 11.6, 11.9], "RPBE": [11.2, 11.6, 11.9], "range": [0.2, 0.0, 0.1], "range_without_RPBE": [0.2, 0.0, 0.1]}}, "from_the_gas": {"about": "Of an ideal gas that is trapped at every collision, and then either leaves or takes this step, on 15 sites a nm².", "collisions_per_site_and_s_at_10_Pa": [6500.0, 5900.0, 5400.0], "log10_chance_per_collision": {"rev-vdW-DF2": [0.0, 0.0, 0.0], "r²SCAN+rVV10": [0.0, 0.0, 0.0], "optB88-vdW": [0.0, 0.0, 0.0], "RPBE": [0.0, 0.0, 0.0], "range": [0.0, 0.0, 0.0], "range_without_RPBE": [0.0, 0.0, 0.0]}}}, "in_rev-vdW-DF2": {"apart": {"AlH2I*": "Al to 2 Al and 2 Co; H to 1 Co (×2)", "AlHI*": "Al to 2 Al and 2 Co; H to 1 Co", "H*": "H to 2 Co"}, "along_the_path": {"before": {"eV_against_the_top_on_the_structures_mesh": 0.0, "parting_Al1–H3_Å": 2.02, "bonded": "Al to 2 Al and 2 Co; H to 1 Co (×2)"}, "top": {"eV_against_the_top_on_the_structures_mesh": 0.0, "parting_Al1–H3_Å": 2.15, "bonded": "Al to 2 Al and 2 Co; H to 1 Co (×2)"}, "after": {"eV_against_the_top_on_the_structures_mesh": -0.17, "parting_Al1–H3_Å": 2.93, "bonded": "Al to 2 Al and 2 Co; H to 1 Co; H to 2 Co"}}, "at_the_top": {"bonds_to_the_slab_Å": {"Al1–Co(s)": [2.31, 2.33], "Al1–Al(s)": [2.79, 2.8], "H2–Co(s)": [1.53], "H3–Co(s)": [1.53]}, "own_bonds_Å": {"Al1–H2": 1.99, "Al1–I4": 2.47}, "bader_charge_e": 0.35, "bader_charges_e": {"Al1": 1.69, "H2": -0.36, "H3": -0.29, "I4": -0.69}, "work_function_eV": {"clean": 5.0, "with_it": 5.04}, "d_band_centre_of_the_bonded_atoms_when_clean_eV": -0.72, "largest_move_of_a_slab_atom_Å": 0.14, "wavenumbers_cm-1": "221i 18 29 108 143 196 219 242 458 545 1759 1772", "structure_Å": "Al1 0.00 0.00 1.75; H2 -1.15 -1.59 1.40; H3 1.11 1.79 1.28; I4 0.02 0.06 4.23; Al(s) -1.73 1.18 -0.10; Al(s) 1.69 -1.23 -0.09; Co(s) 0.81 1.15 -0.08; Co(s) -0.85 -1.20 -0.06"}}, "notes": ["No barrier was sought between the gas and its adsorbed state."], "run_times": ["a search for a fragment's poses with the learned potential PET-MAD (68 atoms): 162 s on 16 vCPUs (AMD EPYC).", "a search for a step's saddles with the learned potential PET-MAD (68 atoms): 488 s on 16 vCPUs (AMD EPYC).", "rev-vdW-DF2 search for a saddle and its ends in our DFT code, with the learned potential PET-MAD choosing the steps, 2 runs (68 atoms): 112 to 300 s each on 16 vCPUs (AMD EPYC).", "rev-vdW-DF2 relaxation of a slab in our DFT code (64 atoms): 17 s on 16 vCPUs (AMD EPYC).", "rev-vdW-DF2 single point on a slab in our DFT code, with a search for lower electronic states, 3 runs (64 to 68 atoms): 11 to 456 s each on 16 vCPUs (AMD EPYC).", "r²SCAN+rVV10 single point on a slab in our DFT code, with a search for lower electronic states, 2 runs (64 to 68 atoms): 62 to 128 s each on 16 vCPUs (AMD EPYC).", "optB88-vdW single point on a slab in our DFT code, with a search for lower electronic states, 2 runs (64 to 68 atoms): 23 to 59 s each on 16 vCPUs (AMD EPYC).", "RPBE single point on a slab in our DFT code, with a search for lower electronic states, 2 runs (64 to 68 atoms): 15 to 33 s each on 16 vCPUs (AMD EPYC).", "searches for saddles and their ends with a learned potential, and not DFT (68 atoms): 9 s on one shared H100.", "rev-vdW-DF2 force constants of an adsorbate by finite differences in our DFT code (68 atoms): 175 s on 16 vCPUs (AMD EPYC)."]}